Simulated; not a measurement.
{"film": "amorphous In–Zn oxide (In:Zn = 5:1)", "defect": "one added H", "method": "Plane-wave PAW DFT in VASP 6.6.1, with the potentials In_d, Ga_d_GW, Zn, O and H, at 450 eV, in a periodic amorphous cell of about 72 metal atoms, made self-consistent at the one k-point (¼, ¼, ¼). Each run begins with a rough one in PBEsol, which in a charged cell gives a BRMIX warning, as it starts from neutral atoms. Every run is a single point at a structure that r²SCAN relaxed in our DFT code, in a cell that a learned potential had quenched. A defect's structure is a minimum from a search about one site. It needn't be the lowest there, nor its charge the stable one. The cell has one defect for about 100 O, and a uniform background cancels any charge. Its O are matched to the perfect film's by the least movement, which also names any vacant site, and a distance from the defect is from the nearest of that site and its H. r²SCAN and LAK are meta-GGAs, and HSE06 is a screened hybrid. A shift is a core electron's binding energy, as XPS sees it, less its element's mean in the perfect cell. An initial-state shift has no hole, and is that of the depth of r²SCAN's 1s level, for the metals too. A shift with the hole comes from the cost in total energy of taking an electron from one atom's O 1s, In 3d, Ga 2p or Zn 2p shell and out of the cell, while the valence electrons relax, without spin, and the atoms and the other core electrons are held. That cost less the 1s level's depth is set against its mean over eight O, or two atoms of that metal, drawn at random from the perfect cell, and the difference is added to the initial-state shift. A defect's cell is aligned with the perfect one on the levels of the half of the atoms that lie furthest from the defect. The atoms described are any hydroxyl's O, the nearest metal to any H on metal and, where electrons are trapped, the nearby metal or pair of metals whose spheres gain most s electrons in r²SCAN. Beside an H, those must also match the metals that hold the electrons in our DFT code. If that leaves no O or no metal, the most changed one is added, which is that within 4 Å whose 1s level the defect moves most, up or down. In, Ga and Zn count as bonded to O within 2.65, 2.35 and 2.5 Å, and to H within 2.45, 2.2 and 2.25, and H to O within 1.3.", "film's_making": "The film is modelled by 7 cubic, periodic and stoichiometric cells of 174 atoms, with no surface and no hydrogen of their own. A learned potential cooled each from a melt, at 30 K/ps from 1,900 to 700 K, at no pressure. Most compositions were cooled more slowly, but those like this one then tend to crystallise. 1 more of this film's cells was dropped for beginning to crystallise. r²SCAN relaxed the cells to zero pressure, though a cube keeps a shear stress of about 1 GPa, and aged them: it put a vacancy (neutral, and +2) or a proton at each O, or a hydride beside each metal atom, relaxed, undid that and relaxed again, and kept any form that was over 0.04 eV lower with no O–O or metal–metal bond. A wider search can still find lower ones. A sputtered or ALD film isn't made so, and its structure may differ.", "known_errors": "An initial-state shift can have the wrong sign beside a defect: in our first 450 or so defects, r²SCAN's hole added 0.4 to 1.0 eV at a hydroxyl, and took 0.3 to 1.0 eV from a metal with trapped electrons, 0.2 ± 0.1 from a hydride's metal and 0.1 ± 0.2 from an O beside a vacancy. Beside a charged defect that was alone, with no free carriers, the shifts would be roughly 0.2 eV higher for each positive charge and lower for each negative one, which can be 100% of them, and that isn't added. The few drawn atoms leave the zero of the shifts with a hole unsure by about 0.04 eV, or 8% of a shift of 0.5 eV. In five defects' cells, a cutoff of 600 eV or four k-points moved r²SCAN's shifts by at most 0.01 eV, or 2% of their mean size. Between gases, such shifts were within about 5% of those of PySCF with all electrons, though each metal had only two or three gases. No larger cell was tried, and no second code has repeated a film.", "lab_check": "Against hydroxyls' measured O 1s shifts in eight crystalline hydroxides and oxyhydroxides, r²SCAN's were 14% (0.16 eV) off on average, mostly too small, which passes our bar of 25%. LAK's and HSE06's were 12% off. In amorphous InGaZnO₄, ZnGa₂O₄ and ZnAl₂O₄, seven separations of O 1s from a metal's line, less the same in that metal's own oxide, were 92% (0.23 eV) off in r²SCAN, which misses that bar, though the sources themselves scatter by 0.1 to 0.3 eV. The shifts of metal–metal bonds in GaSe and InSe had the right sign and were 33% too small, but are too few for a test. No shift at a vacancy or a hydride was checked.", "series": "XPS shifts: added H atoms in amorphous In–Zn oxide (In:Zn = 5:1)", "cell": {"name": "cell 1, site 137", "atoms_with_no_defect": "In60 Zn12 O102", "side_Å": 13.3, "film's_density_g/cm³": 6.63}, "charge": "−1", "hydrogen_is": "a hydroxyl", "atoms_within_4_Å_of_the_defect_or_described_below,_by_their_numbers_in_this_cell,_xyz_in_Å": "H 174: 0.00 0.00 0.00; O 95: -0.52 0.76 -0.40; O 166: 1.16 -1.09 0.51; In 31: -0.28 -0.06 -2.42; In 19: -0.21 2.20 1.29; O 113: 0.46 0.37 2.56; In 15: -0.25 -1.69 2.00; O 78: -2.23 -1.12 1.10; O 85: -1.29 -1.70 -1.76; O 92: 1.80 2.14 0.54; In 56: -2.80 0.62 0.04; O 154: 1.80 -0.36 -2.36; In 27: 2.53 0.26 1.59; In 39: 2.19 -2.00 -1.04; In 26: 2.45 1.46 -1.32; O 102: -2.31 2.11 1.52; In 50: -2.13 -2.87 -0.23; O 139: 3.63 0.02 -0.28; O 137: -0.50 -3.50 0.88; O 110: 0.99 2.70 -2.34; In 22: -4.50 0.65 -2.21", "about_this_form": ["In r²SCAN this form's highest filled level lies over the conduction edge or within 0.3 eV of it, so in a larger cell the band may take its electrons.", "Its H is bonded as at charge +1, and metals nearby trap the two further electrons. Except in Ga-rich films with no In, such forms nearly always lie over their site's form at +1 in HSE06, even with the Fermi level at the conduction edge.", "The film doesn't go back once this defect is undone, so its changes include a lasting rearrangement."], "atoms": [{"line": "O 1s of atom 95", "is": "a hydroxyl's O", "neighbours_(and_how_many_O_each_metal_has)": "In at 2.19 Å (5 O), In at 2.24 Å (6 O), In at 2.32 Å (3 O); H at 1.008 Å", "from_the_defect_Å": 1.01, "in_the_perfect_film": "In at 1.99 Å (5 O), In at 2.06 Å (4 O), In at 2.08 Å (6 O)", "moved_from_there_Å": 2.69, "initial-state_shift_in_r²SCAN_eV": 0.86, "of_which_the_change_from_the_perfect_film_eV": 1.21, "shift_with_the_hole_eV": {"r²SCAN": 1.4, "LAK": 1.52, "HSE06": 1.38}}, {"line": "In 3d of atom 56", "is": "a metal with a share of the trapped electrons", "neighbours": "O at 2.12, 2.16 and 2.32 Å; nearest metal In at 2.82 Å", "from_the_defect_Å": 2.87, "in_the_perfect_film": "O at 1.99, 2.10, 2.11, 2.17 and 2.28 Å; nearest metal Zn at 2.92 Å", "moved_from_there_Å": 0.99, "s_electrons_gained_in_r²SCAN": 0.2, "initial-state_shift_in_r²SCAN_eV": 0.38, "of_which_the_change_from_the_perfect_film_eV": 0.34, "shift_with_the_hole_eV": {"r²SCAN": -0.14, "LAK": -0.15, "HSE06": -0.17}}, {"line": "In 3d of atom 22", "is": "a metal with a share of the trapped electrons", "neighbours": "O at 2.09, 2.13, 2.24, 2.30 and 2.48 Å; nearest metal In at 2.82 Å", "from_the_defect_Å": 5.06, "in_the_perfect_film": "O at 2.08, 2.08, 2.11, 2.21, 2.29 and 2.31 Å; nearest metal In at 3.10 Å", "moved_from_there_Å": 0.33, "s_electrons_gained_in_r²SCAN": 0.06, "initial-state_shift_in_r²SCAN_eV": -0.04, "of_which_the_change_from_the_perfect_film_eV": 0.36, "shift_with_the_hole_eV": {"r²SCAN": -0.43, "LAK": -0.49, "HSE06": -0.49}}], "other_atoms_within_4_Å": {"columns": "the atom (and its neighbours), its distance from the defect in Å, its initial-state shift in r²SCAN, and the change in that from the perfect film, in eV", "rows": ["O 166 (In3) 1.67 -0.37 0.07", "In 31 (5 O, was 4 O) 2.43 0.20 0.38", "In 19 (6 O) 2.56 0.19 0.15", "O 113 (In4) 2.63 -0.02 -0.42", "In 15 (6 O, was 5 O) 2.63 -0.26 -0.32", "O 78 (In4) 2.73 -0.16 -0.21", "O 85 (In3, was In4) 2.77 -0.58 -0.66", "O 92 (In4) 2.85 0.40 0.45", "O 154 (In4, was In3) 2.99 0.72 0.96", "In 27 (6 O, was 5 O) 2.99 -0.05 -0.32", "In 39 (5 O) 3.14 0.09 0.17", "In 26 (5 O, was 6 O) 3.14 0.21 0.56", "O 102 (In3Zn) 3.48 0.28 0.08", "In 50 (6 O) 3.58 -0.85 -0.39", "O 139 (In4) 3.64 -0.39 -0.45", "O 137 (In3Zn, was In3) 3.64 -0.93 -0.66", "O 110 (In3) 3.71 -0.13 0.21"]}, "initial-state_shifts_in_r²SCAN_of_the_cell's_101_O_other_than_a_hydroxyl's": {"mean_change_from_the_perfect_film_of_the_10_within_4_Å_eV": -0.06, "greatest_eV": {"here": 0.72, "at_the_same_sites_in_the_perfect_film": 0.69}, "number_over_+0.8_eV": {"here": 0, "at_the_same_sites_in_the_perfect_film": 0}}, "rough_addition_to_the_shifts_beside_the_defect_if_it_were_alone,_with_no_background_or_free_carriers,_as_a_point_charge_in_the_film's_calculated_static_permittivity_eV": -0.17, "mean_seconds_for_one_hole_on_16_vCPUs,_with_the_last_two_starting_from_r²SCAN's_orbitals": {"the start in PBEsol": 246, "r²SCAN": 303, "LAK": 584, "HSE06": 2458}, "run_times": ["r²SCAN ground state, with core levels and field gradients, in VASP, 2 runs (174 to 175 atoms): 627 to 740 s each on 16 vCPUs (AMD EPYC).", "single points with a core hole in r²SCAN, then LAK, then HSE06, in VASP, 3 runs (175 atoms): 3,046 to 4,065 s each on 16 vCPUs (AMD EPYC, Intel Xeon).", "LAK ground state, with core levels and field gradients, in VASP (175 atoms): 544 s on 16 vCPUs (AMD EPYC).", "HSE06 ground state, with core levels and field gradients, in VASP (175 atoms): 3,160 s on 16 vCPUs (AMD EPYC)."]}